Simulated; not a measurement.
{"formula": "Ag2ScGaSe4", "space_group": "I-4", "property": "surface energy and band edges", "of": {"face": "(1 0 1)", "terminations": ["Se, with Sc at 0.52 Å beneath it as cut", "Ag, with Se at 0.76 Å and Ag at 1.33 Å beneath it as cut"]}, "method": {"name": "r²SCAN+rVV10 on a slab", "program": "dft"}, "notes": ["The cut breaks 7.7 Ag–Se (2.63 to 2.65 Å) and 2.6 Sc–Se (2.57 Å) bonds per nm², for the two new faces together.", "The slab's two sides differ, so its energy and stress are their means, and any pair of numbers is in the order of the terminations.", "The slab is bare and stoichiometric. A learned potential (PET-OMat) chose its cut and starting positions, from which r²SCAN+rVV10 relaxed it, with its middle held.", "The remaining notes are on the crystal's structure and ground state.", "r²SCAN+rVV10 puts Cu's and Ag's filled d levels too high, so such a compound's gap is typically 0.6 to 1.1 eV too narrow, and can close."], "caution": "Some of these results are doubtful; see the notes after them.", "structure": {"cell": {"a": 5.967, "c": 11.615}, "sites": [["Ag", "2a", 0, 0, 0], ["Ag", "2c", 0, 0.5, 0.25], ["Sc", "2b", 0, 0, 0.5], ["Ga", "2d", 0, 0.5, 0.75], ["Se", "8g", 0.2278, 0.263, 0.63]], "relaxed_in": "r²SCAN+rVV10", "starting_structure": "a calculated one from the Alexandria database", "slab": {"atoms": 32, "thickness_A": 21.2, "surface_cell": {"a": 5.97, "b": 7.18, "gamma": 114.6}}}, "values": {"mean_surface_energy_J_per_m2": null, "ionisation_energy_eV": null, "electron_affinity_eV": null}, "ground_state": {"method": "r²SCAN+rVV10", "program": "dft", "energy_above_hull_meV_per_atom": 101, "magnetic_order": "none"}, "notes_on_the_results": {"notes": ["More than 3.5 Å below the face, neighbouring atoms move 0.6 Å against each other as the slab relaxes, so it may no longer be a piece of this crystal. So its figures are unreliable, and none is given as a value."], "on_the_method": {"known_error": "None applies, since it gives no value."}}, "run_times": {"this_property": ["The learned potential PET-OMat, first guess at the structure, which DFT may not use (8 atoms): 10 s on 4 vCPUs (AMD EPYC).", "The learned potential PET-OMat, screening and relaxations of candidate slabs, 3 runs (at most 128 atoms): from 90 s (1 face) to 7.6 min (14 faces) on 16 vCPUs (AMD EPYC), summing to 11 min.", "r²SCAN+rVV10 single point, 12 runs (cell with vacuum): from 13 s (32 atoms, 12 k-points) to 90 s (64 atoms, 8 k-points) on 16 vCPUs, summing to 7.5 min.", "r²SCAN+rVV10 single point, 5 runs: from 11 s (8 atoms, 60 k-points) to 41 s (24 atoms, 4 k-points, cell with vacuum) on 4 vCPUs, summing to 2.2 min.", "r²SCAN+rVV10 relaxation in a fixed cell, 8 runs (cell with vacuum): from 21 s (24 atoms, 9 k-points, 6 steps) to 2.9 min (40 atoms, 9 k-points, 11 steps) on 16 vCPUs, summing to 9.6 min.", "r²SCAN+rVV10 single point with band energies, 4 runs (cell with vacuum): from 44 s (40 atoms, 9 k-points, bands at 20 k-points) to 3.7 min (64 atoms, 8 k-points, bands at 22 k-points) on 16 vCPUs, summing to 8.1 min.", "r²SCAN+rVV10 single point with band energies, 2 runs (8 atoms, bands at 1 k-point): 7 s (32 k-points) and 12 s (4×4×4 k-mesh) on 4 vCPUs.", "HSE06 single point with band energies (8 atoms, 4×4×4 k-mesh, bands at 2 k-points): 31 s on 16 vCPUs (AMD EPYC).", "HSE06 single point, 2 runs (24 atoms, cell with vacuum): 66 s (4 k-points) and 1.9 min (6 k-points) on 16 vCPUs (Intel Xeon).", "Together these used 11 vCPU-hours.", "These runs were for 4 cuts of its faces together."]}}